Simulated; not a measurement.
{"formula": "Cu2Zn3", "space_group": "Imma", "property": "Bader charges", "method": {"name": "r²SCAN, with Bader's analysis of the density", "program": "our DFT code", "known_error": "In our tests on over 100 crystals, our DFT code's and VASP's mean charges of an element differed by 0.01 e in the median, and by about 0.3 e at most, in perchlorates, where our DFT code's match a calculation with all the electrons."}, "notes": ["Sites are numbered by element in the order of the structure's list, and are given only where an element's atoms differ by 0.05 e or more.", "A Bader charge is not an oxidation state: in a salt it's usually smaller, and in an alloy it also counts how the atoms share the space.", "Our own script averages the atoms' charges, and gives any maximum of the density on a bond between two like atoms of a non-metal or metalloid to those atoms.", "Electrons between the atoms, as in an electride, count as an atom's unless the density has a maximum there."], "caution": "The crystal's structure or ground state is in some doubt; see the notes after the results.", "values": {"mean_charges_e": {"Cu": -0.2, "Zn": 0.14}, "charges_of_unlike_sites_e": {"Zn1": 0.21, "Zn2": 0.1}, "mean_basin_volumes_Å3": {"Cu": 12.8, "Zn": 14.2}}, "structure": {"cell": {"a": 3.897, "b": 6.234, "c": 11.212}, "sites": [["Cu", "4e", 0, 0.25, 0.1773], ["Cu", "4e", 0, 0.25, 0.4765], ["Zn", "4a", 0, 0, 0], ["Zn", "8h", 0, 0.048, 0.6721]], "relaxed_in": "r²SCAN", "starting_structure": "a calculated one from the Alexandria database"}, "ground_state": {"method": "r²SCAN", "program": "our DFT code", "energy_above_hull_meV_per_atom": 70, "magnetic_order": "none"}, "notes_on_the_results": {"notes": ["The remaining notes are on the crystal's structure and ground state.", "The crystal's relaxation began in space group C2/c with 10 atoms in the primitive cell, and ended within 0.03 Å of the higher symmetry of space group Imma.", "Another structure of this formula, one from Alexandria in space group Fdd2, lies 10 meV per atom below the crystal."]}, "run_times": {"this_property": ["Our DFT code, r²SCAN single point with Bader charges (10 atoms, 648 k-points): 69 s on 4 vCPUs (Intel Xeon)."]}}